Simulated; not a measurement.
{"property": "charge levels of a point defect", "host": "quartz-type GeO₂", "formula": "GeO2", "space_group": "P3_121", "defect": "Y on a site of Ge", "symbol": "Y_Ge", "method": "The defects' values and the gaps are calculated by DFT, and not measured. The main ones are the hybrid HSE06's, with PBE0's and r²SCAN's beside them where those were obtained. The program is the DFT code, a plane-wave PAW code, at 420 eV, with one mean-value k-point in each supercell. In every functional the cell is held at r²SCAN's lattice, and the host's sites and the distances between them are r²SCAN's. At each charge r²SCAN relaxed many starts in the small cell (sites, bonds made or broken, spins and random moves), and the best of those in the main cell. HSE06 then relaxed the best few at the charges that might be stable, with further starts where a carrier might settle on one atom. PBE0, whose gap is wider, relaxed HSE06's lowest states again. Charged cells have Kumagai and Oba's correction (Phys. Rev. B 89, 195205), by our own code, with the static permittivity. Band edges are the perfect crystal's in the same functional, a hybrid's from a coarse mesh plus r²SCAN's change to a fine one, and they aren't shifted to the measured gap. As a check of the size, r²SCAN's lowest structures were relaxed again in the large cell. There is no spin–orbit coupling, dispersion term or vibrational energy. Each run's spin is collinear and fixed. Open shells with no net spin were tried only on dangling bonds in a covalent crystal, or where some moments had turned over by themselves. Holes on separate anions were mostly tried only with parallel spins, so their net spin is undecided.", "known_error": "Against 60 measured levels of pairs, most of them in Si and none a deep one in an oxide, this method's HSE06 missed by 0.09 eV on average and by at most 0.42, so close levels or spins may be in the wrong order, and 14 of the 60 came out metastable or at or beyond a band's edge. Against 18 measured binding energies HSE06 missed by 0.21 eV on average and by at most 0.74, nearly always binding too strongly. Other functionals' values weren't checked against measurements. Levels in wide-gap oxides and nitrides are probably less sure, since they move with the share of exact exchange. The large cell moved about 95% of r²SCAN's levels and bindings by 0.09 eV or less, though it tends to move a layered host's further. Searching 61 defects again, with three times the random moves, found a lower state in HSE06 for 5 of them, by 0.2 to 0.5 eV, and at 7 of 183 stable charges.", "definitions": "Each charge has the lowest sites, shape and spin that were found for it, so a level may join states on unlike sites. Levels are thermodynamic. Stable charges, structures and unlabelled values are HSE06's. A level at or just beyond an edge is of a localised state, and may lie inside the real gap, above all where HSE06's is too narrow. Another functional's values are for the same charges, from its own valence band, and may lie outside its own gap. They're left out where no such state was obtained in it, or its lowest isn't counted. A state isn't counted if a carrier has over 30% of its weight spread on the far half of the atoms, so shallow, hydrogen-like levels are missing, and such a donor or acceptor shows as charged across the gap. Nor is one in which the host breaks down at an extreme charge, by joining its anions with more holes than the parts bring or by further atoms leaving their sites, though most that have a milder charge's shape do count, as do most pairs with v_O at +2. Such states weren't searched in full. A state's energy is its cell's less the perfect cell's, with its electrons exchanged at the valence band's top and no reservoir for its atoms. Its nearest atoms are in Å from its middle. An atom's moment is the spin in its share of the cell, which can be a neighbour's dangling bond's. A small v is a vacancy.", "notes_with_values_in_HSE06_unless_they_name_another_method": ["Some of these results are doubtful; see the notes after them."], "band_gap_eV": {"HSE06": 5.47, "PBE0": 6.21, "r2SCAN": 4.22}, "stable_charges_in_HSE06": [2, 1, 0, -1], "charge_transition_levels": [{"transition": "(+2/+1)", "above_valence_band_eV": {"HSE06": 0.53, "PBE0": 0.93}, "below_conduction_band_in_HSE06_eV": 4.94}, {"transition": "(+1/0)", "above_valence_band_eV": {"HSE06": 1.12, "PBE0": 1.52}, "below_conduction_band_in_HSE06_eV": 4.35}, {"transition": "(0/-1)", "above_valence_band_eV": {"HSE06": 1.75, "PBE0": 2.15, "r2SCAN": 0.97, "r2SCAN_in_the_large_cell": 0.98}, "below_conduction_band_in_HSE06_eV": 3.72}], "states": [{"method": "HSE06", "charge": 2, "stable_for_fermi_levels_eV": [0.0, 0.53], "net_spin_μB": 1, "structure": "One Y lies between the sites, with 7 O at 1.97 to 2.86 Å. A 4-fold site of Ge is empty, 1.72 Å from the Y. Its largest moments, in μB, are 0.98 on O, -0.92 on O and 0.88 on O. With opposed moments it may be a broken-symmetry stand-in, in which case the true spin state and the gaps to other spins may differ.", "energy_eV": {"HSE06": 442.166}, "of_which_Kumagai_Oba_correction_eV": 1.172, "nearest_atoms": ["Y -0.78 0.06 0.36", "O 1.72 -0.55 -1.55", "O 1.48 0.43 1.10", "O -0.38 1.46 -0.97", "O -0.09 -2.09 0.05", "O -1.07 1.73 2.02", "O -3.05 0.51 0.94"], "next_state_found": {"method": "HSE06", "higher_by_eV": {"HSE06": 0.01}, "net_spin_μB": 3, "structure": "One Y lies between the sites, with 7 O at 1.98 to 2.81 Å. A 4-fold site of Ge is empty, 1.76 Å from the Y. Its largest moments, in μB, are 0.99 on O, 0.93 on O and 0.88 on O."}}, {"method": "HSE06", "charge": 1, "stable_for_fermi_levels_eV": [0.53, 1.12], "net_spin_μB": 2, "structure": "One Y lies between the sites, with 7 O at 2.01 to 2.87 Å. A 4-fold site of Ge is empty, 1.73 Å from the Y. Its largest moments, in μB, are 0.96 on O and 0.92 on O.", "energy_eV": {"HSE06": 442.698}, "of_which_Kumagai_Oba_correction_eV": 0.321, "nearest_atoms": ["Y -0.77 0.05 0.39", "O 1.76 -0.51 -1.60", "O 1.51 0.43 1.15", "O -0.41 1.51 -0.94", "O -0.08 -1.86 -0.01", "O -1.08 1.76 2.03", "O -3.08 0.54 0.93"], "next_state_found": {"method": "HSE06", "higher_by_eV": {"HSE06": 0.01}, "net_spin_μB": 0, "structure": "One Y lies between the sites, with 7 O at 2.01 to 2.84 Å. A 4-fold site of Ge is empty, 1.73 Å from the Y. Its largest moments, in μB, are 0.94 on O and -0.92 on O. With opposed moments it may be a broken-symmetry stand-in, in which case the true spin state and the gaps to other spins may differ."}}, {"method": "HSE06", "charge": 0, "stable_for_fermi_levels_eV": [1.12, 1.75], "net_spin_μB": 1, "structure": "One Y lies 0.93 Å from a 4-fold site of Ge, with 6 O at 2.04 to 3.05 Å. Its largest moments, in μB, are 0.92 on O.", "energy_eV": {"HSE06": 443.815}, "of_which_Kumagai_Oba_correction_eV": 0, "nearest_atoms": ["Y 0.00 0.00 0.00", "O -0.69 1.37 -1.34", "O -0.54 -2.00 0.04", "O 1.83 0.22 0.97", "O 1.63 -0.61 -1.77"], "next_state_found": {"method": "HSE06", "higher_by_eV": {"HSE06": 0.05}, "net_spin_μB": 1, "structure": "One Y lies 0.93 Å from a 4-fold site of Ge, with 5 O at 2.04 to 2.53 Å. Its largest moments, in μB, are 0.93 on O."}}, {"method": "HSE06", "charge": -1, "stable_for_fermi_levels_eV": [1.75, 5.47], "net_spin_μB": 0, "structure": "One Y lies on a 4-fold site of Ge, with 4 O at 2.09 to 2.10 Å.", "energy_eV": {"HSE06": 445.565}, "of_which_Kumagai_Oba_correction_eV": 0.186, "nearest_atoms": ["Y 0.00 0.00 0.00", "O -0.79 1.83 0.63", "O 1.98 0.21 -0.63", "O -1.00 -0.93 -1.59", "O -0.31 -1.29 1.63"]}], "search": {"charges_tried": [-3, -2, -1, 0, 1, 2, 3], "r2SCAN_relaxations_in_the_small_cell": 445, "r2SCAN_relaxations_in_the_main_cell": 50, "HSE06_relaxations": 29}, "host_crystal": {"lattice": "relaxed in r²SCAN", "primitive_cell_Å": ["4.9865 0.0000 0.0000", "-2.4932 4.3184 0.0000", "0.0000 0.0000 5.6772"], "atoms_Å": ["Ge 2.2495 0.0000 1.8924", "Ge -1.1247 1.9481 3.7848", "Ge 1.3685 2.3703 0.0000", "O -1.2737 3.0090 2.4028", "O 0.5242 1.7109 4.2952", "O 0.7495 3.9169 0.5104", "O 3.2427 0.4015 3.2744", "O 1.2196 1.3094 1.3820", "O 3.0174 2.6075 5.1668"], "static_permittivity_in_r2SCAN_xx_yy_zz": [5.9, 5.9, 6.0], "supercells": {"small": {"atoms": 72, "nearest_image_Å": 10.3}, "main": {"atoms": 126, "nearest_image_Å": 12.4, "matrix": [[0, 1, -2], [2, -1, 0], [-3, -2, 0]], "k_point": [0.23, 0.353, -0.208]}, "large": {"atoms": 270, "nearest_image_Å": 16}}}, "notes_on_the_results": {"notes_with_values_in_HSE06_unless_they_name_another_method": ["Y_Ge(+2) has another spin within 0.1 eV, so its spin is undecided.", "Y_Ge(+1) has another spin within 0.1 eV, so its spin is undecided.", "In r²SCAN, at some Fermi levels, the atoms of Y_Ge are lower as another defect of charge +3, which isn't counted. There: One Ge lies between the sites, with 5 O at 1.79 to 1.95 Å and 1 Ge at 2.71 Å. One O lies between the sites, with 2 O at 1.43 to 1.48 Å and 1 Y at 2.95 Å. One Y lies 0.73 Å from a 2-fold site of O, with 7 O at 2.00 to 2.95 Å. One O lies between the sites, with 1 Ge at 1.72 Å and 1 Y at 2.00 Å. A 4-fold site of Ge is empty, 1.59 Å from the Ge, 4.27 Å from the O and 1.68 Å from the Y. A 2-fold site of O is empty, 5.96 Å from the Ge, 2.49 Å from the O and 2.76 Å from the Y. A 4-fold site of Ge is empty, 4.66 Å from the Ge, 1.46 Å from the O and 1.64 Å from the Y.", "Y_Ge(+1) has a state in which atoms of the host have joined or left their sites to take the further holes, which isn't counted. It would lie under the less positive charges for a Fermi level below 1.98 eV. The state that is given lies 1.09 eV above it.", "Y_Ge(+2) has a state in which atoms of the host have joined or left their sites to take the further holes, which isn't counted. It would lie under the less positive charges for a Fermi level below 1.50 eV. The state that is given lies 1.35 eV above it.", "The search of Y_Ge(+2) was cut short, or few of its relaxations ended as this defect, so a lower state may be missing.", "Y_Ge(+3) has a state in which atoms of the host have joined or left their sites to take the further holes, which isn't counted. It would lie under the less positive charges for a Fermi level below 1.50 eV.", "In HSE06 the host traps a hole by itself, 0.03 eV from the band's edge, so a further one that a defect holds no more than 0.05 eV deeper isn't counted."]}, "run_times": ["search of many r²SCAN relaxations, four at a time, in the small cell, 7 runs (72 atoms): 255 to 2,359 s each on 16 vCPUs (AMD EPYC).", "r²SCAN relaxation, in the main cell, 51 runs: 32 to 679 s each on 8 vCPUs (AMD EPYC).", "HSE06 band edges, in the primitive cell (9 atoms): 16 s on 32 vCPUs (AMD EPYC).", "r²SCAN band edges, in the primitive cell, 2 runs (9 atoms): 5 to 15 s each on 32 vCPUs (AMD EPYC).", "HSE06 relaxation, in the main cell, 30 runs: 5 to 26 s each on one H100.", "r²SCAN relaxation, in the large cell, 5 runs: 4 to 12 s each on one H100.", "PBE0 relaxation, in the main cell, 5 runs: 5 to 11 s each on one H100.", "PBE0 band edges, in the primitive cell (9 atoms): 15 s on 32 vCPUs (AMD EPYC)."]}